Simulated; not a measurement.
{"formula": "Cs3CrF7", "space_group": "Pbam", "property": "a calculation that gave no result", "of": {"calculation": "the phonons' Boltzmann equation", "settings": {"functional": "r2SCAN+U", "temperature": 300, "grain": 100}}, "method": {"name": "the phonons' Boltzmann equation, for the crystal as relaxed in r²SCAN+U (U = 1 eV on Cr)", "program": "dft"}, "notes": ["The remaining notes are on the crystal's structure and ground state.", "In our tests on five chlorides and bromides, the gap in r²SCAN with a U was up to 1.5 eV too narrow. We have tested no fluoride, whose gap may be several eV too narrow.", "r²SCAN+U can choose the wrong magnetic order, or give one to a crystal that really has none.", "With a U, an order of the d orbitals can distort a crystal far more than it really does."], "caution": "Some of these results are doubtful; see the notes after them.", "structure": {"cell": {"a": 8.31, "b": 8.39, "c": 6.26}, "sites": [["Cs", "2a", 0, 0, 0], ["Cs", "4h", 0.1902, 0.3091, 0.5], ["Cr", "2c", 0, 0.5, 0], ["F", "2b", 0, 0, 0.5], ["F", "4g", 0.1528, 0.3431, 0], ["F", "8i", 0.1112, 0.6066, 0.208]], "relaxed_in": "r²SCAN+U (U = 1 eV on Cr)", "starting_structure": "a measured one from the Crystallography Open Database"}, "ground_state": {"method": "r²SCAN+U", "program": "dft", "energy_above_hull_meV_per_atom": 0, "magnetic_order": "ferromagnetic", "kind_of_order_is_decided_in_this_method": false}, "notes_on_the_results": {"notes": ["Those differ slightly, which adds to the error of any difference between the runs, and can by itself fail a check.", "The conductivity isn't settled, since in 1 of the first 2 pairs of displaced supercells the electrons settled with other magnetic moments than the crystal's at rest.", "The remaining notes are on the crystal's structure and ground state.", "The crystal's structure is within 0.1 Å of space group P4/mbm.", "The crystal's relaxation began in space group P4/mbm with 22 atoms in the primitive cell, and didn't keep that symmetry.", "The magnetic order is undecided, since the lowest states are too close to rank with confidence."]}, "run_times": {"this_calculation": ["Drawing of randomly displaced supercells: 2 s on 4 vCPUs (AMD EPYC).", "r²SCAN+U single point, with its SCF unconverged, 3 runs (spin-polarised): from 9.1 min (66 atoms, 2×2×2 k-mesh) to 16 min (110 atoms, 4 k-points) on 16 vCPUs (AMD EPYC), summing to 39 min.", "r²SCAN+U single point, 3 runs (spin-polarised): from 26 min (66 atoms, 2×2×2 k-mesh) to 1.7 h (110 atoms, 4 k-points) on 32 vCPUs (AMD EPYC), summing to 2.9 h.", "r²SCAN+U single point (66 atoms, 2×2×2 k-mesh, spin-polarised): 1.8 min on 16 vCPUs (AMD EPYC).", "Together these used 102 vCPU-hours."]}}